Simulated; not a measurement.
{"formula": "CsCl", "space_group": "Pm-3m", "property": "the elastic constants, and the bulk, shear and Young's moduli", "method": {"name": "small strains, starting from the crystal as relaxed in PBE", "program": "our DFT code", "run_in": "PBE", "as_run": ["Our DFT code strained the relaxed crystal, in PBE."], "in_general": "The cell is strained slightly along each independent direction, its atoms are relaxed, and the elastic constants are read from the stresses, in the ground state's own method and magnetic order. The moduli are Hill's means for a dense polycrystal at 0 K. They say how a perfect crystal gives at first, and nothing of when it yields or breaks. Our DFT code, VASP or ABINIT gives the forces and stresses, and our own scripts fit the constants to them. Outside our DFT code they also relax the atoms, and they correct VASP's stress for its cutoff."}, "notes": ["Our DFT code strained the relaxed crystal, in PBE."], "structure": {"cell": {"a": 4.206}, "sites": [["Cs", "1a", 0, 0, 0], ["Cl", "1b", 0.5, 0.5, 0.5]], "relaxed_in": "PBE", "starting_structure": "a measured one from the Crystallography Open Database"}, "values": {"bulk_modulus_in_GPa": 14, "shear_modulus_in_GPa": 7, "Young's_modulus_in_GPa": 19}, "notes_on_the_results": {"notes": ["Elastic constants in GPa (atoms relaxed under strains of about 1%): C₁₁ = 32.4, C₁₂ = 5.5, C₄₄ = 4.9.", "A polycrystal, by Hill's mean: bulk modulus 14.4 GPa, shear modulus 7.4 GPa, Young's modulus 19.0 GPa, Poisson's ratio 0.28."]}, "run_times": {"this_calculation": ["Our DFT code, PBE relaxation in a fixed cell for the elastic constants, 2 runs (2 atoms, 256 k-points, 1 step): 1 s each on 4 vCPUs (Intel Xeon)."]}}